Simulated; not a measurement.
{"formula": "Mg2SnGeP4", "space_group": "I-4", "property": "surface energy and band edges", "of": {"face": "(1 0 1)", "terminations": ["Mg, with P at 0.76 Å and Sn at 1.29 Å beneath it as cut", "P, with Mg at 0.54 Å beneath it as cut"]}, "method": {"name": "r²SCAN on a slab", "program": "dft"}, "notes": ["The cut breaks 8.2 Mg–P (2.53 to 2.56 Å) and 2.7 Sn–P (2.52 Å) bonds per nm², for the two new faces together.", "The slab's two sides differ, so its energy and stress are their means, and any pair of numbers is in the order of the terminations.", "The slab is bare and stoichiometric. A learned potential (PET-OMat) chose its cut.", "The values leave out spin–orbit coupling.", "The remaining notes are on the crystal's structure and ground state.", "The gap in r²SCAN is typically 20 to 30% too narrow, by our tests."], "caution": "Some of these results are doubtful; see the notes after them.", "values": {"mean_surface_energy_J_per_m2": null, "ionisation_energy_eV": null, "electron_affinity_eV": null}, "structure": {"cell": {"a": 5.827, "c": 11.085}, "sites": [["Mg", "2a", 0, 0, 0], ["Mg", "2c", 0, 0.5, 0.25], ["Sn", "2b", 0, 0, 0.5], ["Ge", "2d", 0, 0.5, 0.75], ["P", "8g", 0.2329, 0.2652, 0.6309]], "relaxed_in": "r²SCAN", "starting_structure": "a calculated one from the Open Quantum Materials Database", "slab": {"atoms": 32, "thickness_A": 20.6, "surface_cell": {"a": 5.83, "b": 6.91, "gamma": 115.0}}}, "ground_state": {"method": "r²SCAN", "program": "dft", "energy_above_hull_meV_per_atom": 7, "magnetic_order": "none"}, "notes_on_the_results": {"notes": ["As cut, the slab has an electric field inside, from a polar cut or from charge that passes between its sides, and it wasn't relaxed. Another termination of this face needn't have one. Such a field tilts a slab's levels, and makes its energy depend on its thickness. So its figures are unreliable, and none is given as a value."], "on_the_method": {"known_error": "None applies, since it gives no value."}}, "run_times": {"this_property": ["The learned potential PET-OMat, first guess at the structure, which DFT may not use (8 atoms): 12 s on 4 vCPUs (Intel Xeon).", "The learned potential PET-OMat, screening and relaxations of candidate slabs, 3 runs (at most 128 atoms): from 49 s (1 face) to 7.6 min (14 faces) on 16 vCPUs, summing to 10 min.", "r²SCAN single point, 20 runs: from 12 s (16 atoms, 105 k-points) to 5.4 min (64 atoms, 48 k-points, cell with vacuum) on 16 vCPUs (AMD EPYC), summing to 21 min.", "r²SCAN single point, 6 runs: from 10 s (8 atoms, 54 k-points) to 35 s (24 atoms, 9 k-points, cell with vacuum) on 4 vCPUs (AMD EPYC), summing to 1.9 min.", "r²SCAN relaxation in a fixed cell, 6 runs (cell with vacuum): from 22 s (24 atoms, 9 k-points, 7 steps) to 2.8 min (64 atoms, 12 k-points, 7 steps) on 16 vCPUs (AMD EPYC), summing to 6.6 min.", "r²SCAN single point with band energies, 3 runs (cell with vacuum): from 42 s (40 atoms, 9 k-points, bands at 20 k-points) to 2.8 min (64 atoms, 15 k-points, bands at 17 k-points) on 16 vCPUs (AMD EPYC), summing to 6.1 min.", "r²SCAN single point with band energies (8 atoms, 4×4×4 k-mesh, bands at 1 k-point): 9 s on 4 vCPUs (AMD EPYC).", "HSE06 single point with band energies (8 atoms, 4×4×4 k-mesh, bands at 2 k-points): 16 s on 16 vCPUs (AMD EPYC).", "HSE06 single point, 3 runs (cell with vacuum): from 1.9 min (24 atoms, 4 k-points) to 24 min (48 atoms, 6 k-points) on 16 vCPUs (AMD EPYC), summing to 49 min.", "Together these used 25 vCPU-hours.", "These runs were for 5 cuts of its faces together."]}}